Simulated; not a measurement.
{"formula": "LiB13C2", "space_group": "Imma", "property": "point defect", "of": {"defect": "Li vacancy"}, "method": {"name": "r²SCAN supercell at one k-point, searched from several starting structures in PBEsol, corrected for its size, and set against HSE06's band edges", "program": "VASP 6.6.1, with our DFT code for the band edges and the permittivity, and pydefect 0.10.1 for the correction"}, "notes": ["Charges from +3 to −1 were calculated, in a supercell of 128 atoms whose images lie 9.8 Å apart. There, at one mean-value k-point, away from Γ, VASP relaxed eight defect structures with PBEsol, and then, with r²SCAN, the best at each charge that the defect held. A relaxation stops, often at its first step in the second functional, once it is predicted to gain under 4 meV more in the first or 8 meV in the second, and that gain is counted. One that runs out of steps may have up to 50 meV left. The size correction (after Kumagai and Oba) uses a static permittivity of 9.3 to 19.3 by axis.", "The remaining notes are on the crystal's structure and ground state.", "The gap in r²SCAN is typically 20 to 30% too narrow, by our tests."], "caution": "Some of these results are doubtful; see the notes after them.", "values": {"host_band_gap_eV": 3.39, "stable_charges": [0, -1], "transition_levels": [{"charges": "0/-1", "above_valence_band_eV": 0.16, "below_conduction_band_eV": 3.23, "kind": "shallow acceptor"}], "formation_energy_with_fermi_level_at_valence_band_top_eV": {"0": 1.1, "-1": 1.26}, "formation_energy_with_fermi_level_in_mid_gap_eV": -0.43, "growth_for_these_energies": {"favours_the_defect": "most", "chemical_potentials_from_elements_at_0_K_eV": {"Li": -1.8}, "in_equilibrium_with": ["solid B₁₃C₂ from the Materials Project"]}, "opposite_growth": {"chemical_potentials_from_elements_at_0_K_eV": {"Li": -1.21}, "in_equilibrium_with": ["elemental B", "solid LiB₆C from the Materials Project"], "adds_to_formation_energy_eV": 0.59}}, "structure": {"cell": {"a": 5.664, "b": 10.81, "c": 8.028}, "sites": [["Li", "4e", 0, 0.25, 0.1962], ["B", "4e", 0, 0.25, 0.8641], ["B", "8h", 0, 0.0738, 0.6772], ["B", "8h", 0, 0.1667, 0.4878], ["B", "16j", 0.1604, 0.0689, 0.3408], ["B", "16j", 0.2469, 0.0717, 0.9485], ["C", "8h", 0, 0.1193, 0.8704]], "relaxed_in": "r²SCAN", "starting_structure": "a calculated one from the Materials Project"}, "ground_state": {"method": "r²SCAN", "program": "our DFT code", "energy_above_hull_meV_per_atom": 0, "magnetic_order": "none"}, "notes_on_the_results": {"notes": ["Aligned by the mean electrostatic potential, HSE06's valence-band top lies 0.48 eV below r²SCAN's, and its conduction-band bottom 0.10 eV above r²SCAN's, whose gap is 2.81 eV with the supercell's settings. Unless it is said below, a deep level stays put while those edges move, so its depth changes by that edge's shift.", "The level (0/−1) is shallow: no deeper state of its hole was found by a search that began in PBEsol, and a hydrogen-like model with a calculated band mass of 1.8 free-electron masses binds it by roughly 0.16 eV.", "At a charge of −1, its 11 nearest B (at first 2.45 to 2.76 Å away) move by under 0.05 Å on average, its 2 nearest Li (at first 2.96 Å away) move about 0.55 Å inwards, and its 2 nearest C (at first 2.97 Å away) move by under 0.05 Å on average.", "With the Fermi level less than 2.13 eV below the conduction-band bottom its energy is below zero, so it would form until it had pushed the Fermi level back.", "HSE06 often makes so wide a gap too narrow, by a few tenths of an eV or, in the widest, by over 2 eV, so levels may lie further from one edge or both than is given, and one just inside the true gap may be missed. The edges' error also passes into the formation energies of charged states, and of those with a shallow or localised carrier."], "on_the_method": {"known_error": "This sort of defect wasn't checked systematically, but donors' levels deeper than 0.1 eV were 0.4 eV from measured ones on average, and anion vacancies' 0.6 eV; formation energies were 0.5 eV off for Schottky and Frenkel pairs, nearly all in halides, and a like calculation of neutral oxygen vacancies was 0.8 eV off."}}, "run_times": {"this_property": ["Our DFT code, r²SCAN single point (32 atoms, 45 k-points): 7 s on 4 vCPUs (Intel Xeon).", "Our DFT code, HSE06 single point with band energies (32 atoms, 45 k-points, bands at 4 k-points): 1.7 min on 16 vCPUs (AMD EPYC).", "Our DFT code, r²SCAN single point with band energies (32 atoms, 75 k-points, bands at 4 k-points): 9 s on 4 vCPUs (Intel Xeon).", "Our DFT code, r²SCAN DFPT Γ-point phonons, permittivity and Born charges with their ground state (32 atoms, 45 k-points, further k-points of its own for the field's response): 51 s on 16 vCPUs (AMD EPYC).", "Our DFT code, r²SCAN DFPT Γ-point phonons with their ground state (32 atoms, 160 k-points): 94 s on 16 vCPUs (AMD EPYC).", "pydefect, finite-size charge corrections, 7 runs: 2 to 3 s each on 4 vCPUs, summing to 19 s.", "Its runs, timed or not, include those on the perfect crystal, and any on an element, but not those behind its hull of competing phases."]}}